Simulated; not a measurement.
{"formula": "MgTi2O4", "space_group": "I4_1/a", "property": "Bader charges", "method": {"name": "r²SCAN+U (U = 1.4 eV on Ti), with Bader's analysis of the density", "program": "our DFT code", "known_error": "In our tests on over 100 crystals, our DFT code's and VASP's mean charges of an element differed by 0.01 e in the median, and by about 0.3 e at most, in perchlorates, where our DFT code's match a calculation with all the electrons."}, "notes": ["A Bader charge is not an oxidation state: in a salt it's usually smaller, and in an alloy it also counts how the atoms share the space.", "Our own script averages the atoms' charges, and gives any maximum of the density on a bond between two like atoms of a non-metal or metalloid to those atoms.", "The remaining notes are on the crystal's structure and ground state.", "r²SCAN+U can choose the wrong magnetic order, or give one to a crystal that really has none.", "A U can give moments to a compound with one d electron that really has none, as it does the metal SrVO₃, and VO₂, whose ions really pair.", "With a U, an order of the d orbitals can distort a crystal far more than it really does."], "values": {"mean_charges_e": {"Mg": 1.75, "Ti": 2.03, "O": -1.45}, "mean_basin_volumes_Å3": {"Mg": 5.3, "Ti": 8.1, "O": 14.3}}, "structure": {"origin_choice": 2, "cell": {"a": 6.038, "c": 8.625}, "sites": [["Mg", "4a", 0, 0.25, 0.125], ["Ti", "8d", 0, 0, 0.5], ["O", "16f", 0.0116, 0.0211, 0.7442]], "relaxed_in": "r²SCAN+U (U = 1.4 eV on Ti)", "starting_structure": "a calculated one from the Materials Project"}, "ground_state": {"method": "r²SCAN+U", "program": "our DFT code", "energy_above_hull_meV_per_atom": 0, "magnetic_order": "antiferromagnetic"}, "notes_on_the_results": {"notes": ["The remaining notes are on the crystal's structure and ground state.", "The crystal's relaxation began in space group Fd-3m with 14 atoms in the primitive cell, and didn't keep that symmetry."]}, "run_times": {"this_property": ["Our DFT code, r²SCAN+U single point with Bader charges (28 atoms, 108 k-points, spin-polarised): 30 s on 16 vCPUs (AMD EPYC)."]}}